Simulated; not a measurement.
{"formula": "LaAuTe2", "space_group": "Pbcm", "property": "dielectric response", "method": {"name": "r²SCAN perturbation theory for the field, and r²SCAN+rVV10 finite displacements for the vibrations, at 0 K", "program": "dft"}, "notes": ["In our tests on crystals that have gaps under 1.5 eV and no Pb or Bi, the electronic permittivity was up to 40% off.", "The indices and the reflectance, at normal incidence, hold well below the gap and above the vibrations, and the polarisability is by Clausius and Mossotti's relation. A single permittivity is a mean over directions, and the single index and the reflectance follow from the mean electronic permittivity. The principal indices are listed lowest first, and the birefringence is their spread.", "Tensors have x along a and y in the plane of a and b, and a Born tensor is that of the atom at its site's listed position, with a row for each direction of the field. An element's sites are numbered in the structure's order.", "The listed frequencies are harmonic, at Γ and transverse, with each degenerate set given once. Stability away from Γ wasn't calculated.", "The values leave out spin–orbit coupling.", "The remaining notes are on the crystal's structure and ground state.", "Without spin–orbit coupling, a narrow gap in r²SCAN+rVV10 of a compound of Sb, Te, Hg or Tl can be too wide as well as too narrow.", "With spin–orbit coupling a gap in r²SCAN+rVV10 is usually too narrow, so it needn't be nearer the real one than the gap without."], "caution": "Some of these results are doubtful; see the notes after them.", "structure": {"cell": {"a": 6.837, "b": 8.085, "c": 8.445}, "sites": [["La", "4d", 0.1765, 0.0449, 0.25], ["Au", "4c", 0.4927, 0.25, 0], ["Te", "4c", 0.9083, 0.25, 0], ["Te", "4d", 0.3655, 0.4229, 0.25]], "relaxed_in": "r²SCAN+rVV10", "starting_structure": "a calculated one from the Open Quantum Materials Database"}, "values": {"static_permittivity": 21.0, "electronic_permittivity": 12.8, "ionic_permittivity": 8.17, "refractive_index": 3.58, "principal_refractive_indices": [3.425, 3.538, 3.769], "birefringence": 0.344, "reflectance_below_the_gap": 0.317, "electronic_polarisability_Å3_per_formula_unit": 22.2, "static_permittivity_tensor": [[18.1, 0, 0], [0, 21.5, 0], [0, 0, 23.3]], "electronic_permittivity_tensor": [[11.7, 0, 0], [0, 12.5, 0], [0, 0, 14.2]], "born_charges_e": [{"site": "La", "mean": 4.49, "tensor": [[4.1, -0.09, 0], [-0.08, 5.06, 0], [0, 0, 4.31]]}, {"site": "Au", "mean": 0.49, "tensor": [[0.65, 0, 0], [0, 0.13, 0.49], [0, 0.52, 0.69]]}, {"site": "Te1", "mean": -2.85, "tensor": [[-2.38, 0, 0], [0, -3.29, -0.35], [0, -0.22, -2.9]]}, {"site": "Te2", "mean": -2.12, "tensor": [[-2.36, -0.65, 0], [-0.76, -1.9, 0], [0, 0, -2.1]]}], "infrared_active_frequencies_cm-1": [34, 44, 45, 62, 66, 79, 94, 97, 114, 119, 123, 131, 131, 136, 140, 155, 162], "permittivity_that_each_adds": [0.16, 0.09, 1.07, 0.01, 0.04, 0.25, 0.03, 0.01, 0.94, 0.93, 2.07, 1.75, 0.5, 0.22, 0.03, 0.04, 0.04], "other_optical_frequencies_cm-1": [32, 32, 40, 41, 44, 45, 52, 53, 65, 73, 74, 82, 94, 95, 104, 110, 113, 121, 124, 124, 130, 131, 133, 138, 145, 145, 162, 164], "highest_polar_longitudinal_frequency_cm-1": 164}, "ground_state": {"method": "r²SCAN+rVV10", "program": "dft", "energy_above_hull_meV_per_atom": 25, "magnetic_order": "none"}, "notes_on_the_results": {"notes": ["The least direct gap is only 1.08 eV in r²SCAN+rVV10, whose gaps are usually too narrow, so the electronic permittivity and the figures that grow with it may be too large. In our tests r²SCAN's ε∞ was 7% above measurement in GaAs, but 29% in Cu₂O, whose band edge has d states.", "Of the 8.17 that the ions add to the mean permittivity, 2.07 comes from the vibration at 123 cm⁻¹ (kinetic energy 52% La and 47% Te), 1.75 from that at 131 cm⁻¹ (55% Te and 43% La) and 1.07 from that at 45 cm⁻¹ (39% Au, 38% Te and 24% La). The lowest vibration that adds 0.1 or more is at 34 cm⁻¹ (85% Au), and adds 0.16. The polar vibrations' mean frequency, weighted by what each adds and taken over inverse squares, is 83 cm⁻¹.", "The lowest optical vibration's kinetic energy is 68% Au, 21% Te and 11% La, and the highest one's 61% Te and 39% Au.", "The structure's symmetry forbids piezoelectricity."], "on_the_method": {"known_error": "In our tests against measurements, in r²SCAN, electronic permittivities over 5, in transition metals' compounds, were typically 16% too high (12 crystals), and static ones from 20 to 40 were 16% off (20, mostly measured at room temperature)."}}, "run_times": {"this_property": ["r²SCAN+rVV10 finite-difference Γ-point phonons with their ground state (16 atoms, 54 k-points): 5.5 min on 16 vCPUs (Intel Xeon).", "r²SCAN DFPT permittivity and Born charges with their ground state (16 atoms, 54 k-points, further k-points of its own for the field's response): 2.8 min on 16 vCPUs (Intel Xeon).", "Together these used 2.2 vCPU-hours."]}}